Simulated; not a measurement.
{"fragment": "CH3C(CH)NCCHN", "formula": "C5H5N2", "face": "CoSi(100)", "about": "Part of a network of reactions for the thermal atomic layer deposition of CoSi on itself. The slab was cut from the crystal at rev-vdW-DF2's lattice (a = 4.419 Å), and is 7.5 Å thick, with its lowest 50% of atoms held and Co and Si outermost. In rev-vdW-DF2 it had the lowest surface energy, by only 1 to 3%, of 29 endings of 6 low-index faces that aren't polar, each in its smallest cell, at chemical potentials midway between those of the film's equilibria with its two neighbouring solids. In rev-vdW-DF2's tests of this slab with Cl, CO and an adatom, a finer k-mesh than the energies' moved an energy of adsorption by up to 0.008 eV (0.5%), a wider cell (where the site was the same) by 0.005 eV (0.3%), and more held layers by 0.01 eV (0.7%), where the percentages are of those energies' mean size. The clean slab has no moment in rev-vdW-DF2, but r²SCAN+rVV10 has a magnetic state that is 20 meV an atom lower, which isn't used.", "method": "Plane-wave PAW DFT. rev-vdW-DF2 made the structures and vibrations, from starts that learned potentials proposed, and r²SCAN+rVV10, optB88-vdW and RPBE are single points on those structures. optB88-vdW is close kin to rev-vdW-DF2, so their agreement shows little, and RPBE has no dispersion, so it binds large fragments too weakly. A star marks what is adsorbed. Each fragment is alone in its cell on a clean face, where a film that grows is crowded and rough. Energies are electronic, with no zero-point energy unless they say so. The slab is Co48Si48, with its lowest 48 atoms held, in a cell of 1.17 nm² by 25 Å, with a dipole correction. Its k-mesh is 2×2 shifted for structures and 3×3 for energies, which are extrapolated from a Gaussian smearing of 0.2 eV. Each energy had a search for lower electronic states. rev-vdW-DF2's also tested for a magnet, and the other methods have spin only where it found one. Free molecules and solids were relaxed in rev-vdW-DF2 too, in cells and meshes of their own, and each method has one cutoff for them and the slab. Atoms count as bonded within 1.22 times the sum of their covalent radii plus 0.1 Å, and hollows of different stacking aren't told apart. Wavenumbers are with the slab held still, so by the reduced mass the stretch of a bond to one of its atoms is too low, by up to about half where that atom is much the lighter.", "search": "The learned potential PET-MAD relaxed 112 starts, which were made by docking it at random sites. It then tried 96 changes to the lowest. Another learned potential relaxed 144 more starts. DFT relaxed 5 of the proposed structures.", "known_errors": ["Against 9 binding energies of H, O and small molecules on Ru, Rh and Ir, derived from measurements, the mean absolute error was 0.33 eV (29% of the mean size) in rev-vdW-DF2, 0.49 (43%) in r²SCAN+rVV10, 0.33 (29%) in optB88-vdW and 0.29 (25%) in RPBE. In rev-vdW-DF2, all of them were too strong. RPBE's error is mostly that of NH₃ and two alkanes, which it binds too weakly or not at all. In rev-vdW-DF2, 7 differences between them of over 0.2 eV (0.61 on average) were 25% off, and 100% had the right sign. So rev-vdW-DF2 missed our pass mark (0.2 eV and 25%, with differences under 50% off and 85% right in sign). Trends between faces are barely tested. No measured case had a halogen, a precursor or a large ligand, or was on Mo or a compound.", "A random 75 early fragments were searched again, about three times as hard and from another seed. In rev-vdW-DF2 that found a state over 0.1 eV lower (3% of a mean formation energy) in 6 of them, by at most 0.8 eV. The larger ones among them had had about 50 to 65 starts on PET-MAD, where later ones have 112."], "first_starts_that_became_something_else_on_PET-MAD": {"cyclo[C(CH3)CHCH(N)CN]*": 3, "CH3C(CH)NC* + HCN*": 3, "CH3C(CH2)NCCN*": 2, "cyclo[C(CH3)CHNCHCN]*": 2, "others": 2}, "formation_energy_eV": {"reaction": "5 CH4(g) + 2 NH3(g) → CH3C(CH)NCCHN* + 10.5 H2(g)", "rev-vdW-DF2": 6.38, "r²SCAN+rVV10": 7.16, "optB88-vdW": 6.32, "RPBE": 8.73, "range": "2.41 eV, 34% of their mean size (0.84 eV without RPBE)", "signs": "agree"}, "in_rev-vdW-DF2": {"bonded": "C to 1 Co and 1 Si; C to 1 Co (×2); N to 2 Co and 1 Si", "bonds_to_the_slab_Å": {"C1–Si(s)": [1.89], "C1–Co(s)": [2.02], "C9–Co(s)": [1.93], "C10–Co(s)": [2.14], "N12–Si(s)": [1.77], "N12–Co(s)": [1.87, 2.27]}, "own_bonds_Å": {"C1–C3": 1.45, "C3–C4": 1.51, "C3–N8": 1.31, "N8–C9": 1.32, "C9–C10": 1.46, "C10–N12": 1.37}, "bader_charge_e": -2.09, "bader_charges_e": {"C1": -0.85, "C3": 0.61, "C4": 0.03, "N8": -1.24, "C9": 0.34, "C10": 0.33, "N12": -1.46}, "work_function_eV": {"clean": 4.79, "with_it": 4.47}, "d_band_centre_of_the_bonded_atoms_when_clean_eV": -1.12, "largest_move_of_a_slab_atom_Å": 0.35, "wavenumbers_cm-1": "89 113 143 184 238 272 289 337 382 450 492 520 549 621 650 714 749 852 871 974 1002 1063 1117 1206 1260 1276 1319 1350 1422 1429 1520 2947 2980 3000 3016 3050", "poses_and_their_eV_above_it_on_the_structures_mesh": [["C to 1 Co and 1 Si; C to 1 Co (×2); N to 2 Co and 1 Si", 0.0], ["C to 1 Co and 1 Si; C to 1 Co (×2); N to 2 Co and 1 Si", 0.39], ["C to 1 Co and 1 Si (×2); C to 1 Co (×2); N to 1 Co and 1 Si (×2)", 0.58], ["C to 1 Co and 1 Si; C to 1 Co; N to 1 Co and 1 Si", 0.65], ["C to 1 Co and 1 Si; N to 1 Co (×2); C to 2 Co and 1 Si", 0.76]], "structure_Å": "C1 0.00 0.00 1.62; H2 0.58 0.81 2.09; C3 -0.13 -1.16 2.48; C4 0.77 -1.24 3.69; H5 1.82 -1.11 3.40; H6 0.65 -2.21 4.19; H7 0.52 -0.43 4.39; N8 -0.97 -2.15 2.29; C9 -1.98 -2.27 1.44; C10 -3.01 -1.24 1.52; H11 -2.91 -0.41 2.23; N12 -4.25 -1.48 0.99; Si(s) -1.07 0.64 0.21; Co(s) 1.07 -0.52 -0.02; Co(s) -2.03 -3.53 -0.01; Co(s) -2.71 -0.94 -0.58; Si(s) -4.24 -2.90 -0.06; Co(s) -5.29 -0.29 -0.01"}, "run_times": ["a search for a fragment's poses with the learned potential PET-MAD (108 atoms): 956 s on 16 vCPUs (AMD EPYC).", "relaxations with a learned potential, and not DFT (108 atoms): 25 s on one shared H100.", "rev-vdW-DF2 relaxation of a slab, 6 runs (96 to 108 atoms): 26 to 242 s each on 16 vCPUs (AMD EPYC, Intel Xeon).", "rev-vdW-DF2 single point on a slab, with a search for lower electronic states, 3 runs (96 to 108 atoms): 18 to 2,056 s each on 16 vCPUs (AMD EPYC, Intel Xeon).", "r²SCAN+rVV10 single point on a slab, with a search for lower electronic states, 2 runs (96 to 108 atoms): 173 to 274 s each on 16 vCPUs (AMD EPYC).", "optB88-vdW single point on a slab, with a search for lower electronic states, 2 runs (96 to 108 atoms): 42 to 57 s each on 16 vCPUs (AMD EPYC).", "RPBE single point on a slab, with a search for lower electronic states, 2 runs (96 to 108 atoms): 36 to 45 s each on 16 vCPUs (AMD EPYC).", "rev-vdW-DF2 force constants of an adsorbate by finite differences in the DFT code, 2 runs (108 atoms): 588 to 825 s each on 16 vCPUs (AMD EPYC)."]}